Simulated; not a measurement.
{"formula": "BaGa2Al", "space_group": "Pnma", "property": "orbital make-up of the electronic states", "method": {"name": "r²SCAN, with Löwdin's projections of the states", "program": "our DFT code", "known_error": "In our tests on 61 crystals, our DFT code and VASP agreed within 0.05 eV on a centre and 1 point on a share nine times in ten, but another choice of orbitals often changes a share by 10 to 60% of itself, and typically moves a centre by 0.1 eV, or by 0.3 for an early metal's d and 0.7 for a metal's p."}, "notes": ["Our DFT code projects the states on free atoms' orbitals, made orthogonal by Löwdin's method, and our own script averages over energy, so counts and shares are approximate.", "A shell's centre is the mean energy of the middle 80% of its filled states, over all its element's atoms, and its marks are the means around their 10% and 90% points. Its count includes its share of the bonds, so a formally empty shell has one too.", "Energies are from the Fermi level, and states are counted down to −17 eV. A shell may have gaps between its marks, so its centre is a mean and needn't be a level. Weight in a distant band can pull a mark far out, and the centre too.", "Densities of states are of both spins, and are converged to about 5%, except beside narrow peaks and in dips. Those at the Fermi level are averaged over about 0.1 eV, so beside a steep edge they take in its tail.", "The rest of the states lies in shells that aren't named, such as most elements' outer s, or in no orbital, as between the atoms. Most metals' empty p shells aren't projected on, so their neighbours' counts and shares take in part of that weight.", "The empty d shell of Ba is projected on for the shares, and not for the counts.", "The d shell of Ba is wide enough to take in part of the neighbours' states, so its weight at the Fermi level can be too high.", "These states are calculated without spin–orbit coupling, which would split Ba 5p."], "values": {"filled_shells": {"Ba 5p": {"electrons_per_atom": 5.9, "centre_eV": -13.55, "lower_mark_eV": -13.8, "upper_mark_eV": -12.5}, "Ga 4s": {"electrons_per_atom": 1.2, "centre_eV": -6.26, "lower_mark_eV": -8.7, "upper_mark_eV": -2.7}, "Ga 4p": {"electrons_per_atom": 2.5, "centre_eV": -2.49, "lower_mark_eV": -7.7, "upper_mark_eV": -0.5}, "Al 3p": {"electrons_per_atom": 2.1, "centre_eV": -3.24, "lower_mark_eV": -8.4, "upper_mark_eV": -0.8}}, "states_at_the_fermi_level_per_eV_per_atom": 0.38, "mean_states_per_eV_per_atom_in_ranges_from_the_fermi_level": {"−1.5 to 0 eV": 0.5, "−0.3 to 0 eV": 0.36, "0 to 0.3 eV": 0.35, "0 to 1.5 eV": 0.36}, "shares_at_the_fermi_level_percent": {"Ga 4p": 45, "Ba 5d": 32, "Al 3p": 11, "Ga 4s": 4, "the rest": 7}, "states_at_the_fermi_level_per_eV_per_atom_of_its_element": {"Ba 5d": 0.48, "Ga 4s": 0.03, "Ga 4p": 0.34, "Al 3p": 0.16}}, "structure": {"cell": {"a": 15.354, "b": 4.39, "c": 11.814}, "sites": [["Ba", "4c", 0.0602, 0.25, 0.2491], ["Ba", "4c", 0.297, 0.25, 0.0251], ["Ga", "4c", 0.0173, 0.25, 0.5442], ["Ga", "4c", 0.1073, 0.25, 0.7276], ["Ga", "4c", 0.2752, 0.25, 0.7408], ["Ga", "4c", 0.3734, 0.25, 0.5354], ["Al", "4c", 0.0555, 0.25, 0.9441], ["Al", "4c", 0.3146, 0.25, 0.3227]], "relaxed_in": "r²SCAN", "starting_structure": "a calculated one from the Alexandria database"}, "ground_state": {"method": "r²SCAN", "program": "our DFT code", "energy_above_hull_meV_per_atom": 26, "magnetic_order": "none"}, "notes_on_the_results": {"notes": ["Within 1.5 eV of the Fermi level the density of states, per eV and atom and averaged over about 0.1 eV, is highest (0.70) at −0.80 eV. It stays above half of that from −2.03 to −0.43 eV, which reaches beyond those 1.5 eV. Within 1.5 eV of the Fermi level it is lowest (0.25) at +0.65 eV."]}, "run_times": {"this_property": ["Our DFT code, r²SCAN single point with density of states, 2 runs (32 atoms, 72 k-points, 450-point k-mesh for the density of states): 3.1 to 3.2 min each on 16 vCPUs (Intel Xeon).", "Of these, the runs added for the analysis of the shells (methods run: r²SCAN) used 50 vCPU-minutes.", "Of these, the runs added for the analysis of the Fermi level (methods run: r²SCAN) used 51 vCPU-minutes.", "A calculation may also rest on runs that weren't added for it."]}}